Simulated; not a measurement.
{"formula": "InGa3N4", "space_group": "P-43m", "property": "Seebeck coefficient against doping and temperature", "of": {"carriers": "electrons"}, "method": {"name": "Boltzmann equation at a constant relaxation time, on r²SCAN's bands with spin–orbit coupling", "program": "The DFT code and BoltzTraP2 26.3.1"}, "notes": ["BoltzTraP2 interpolated the bands from 166 k-points that symmetry leaves distinct, and misses further points near the edges by about 1 meV.", "Each mass is that of one parabolic band with as many electrons and the same conductivity or Seebeck coefficient.", "While one sign of carrier conducts, the coefficient depends on how the relaxation time changes with energy, and not on its length. The second set of values has scattering in proportion to the density of states, which in doped crystals missed measurements by more, nearly always falling short, and sometimes had the wrong sign.", "The highest power factor is sought among the dopings of 10¹⁷ to 10²¹ per cm³ that give the coefficient the carriers' own sign, and leave the Fermi level within 0.5 eV of the gap.", "Doping only moves the Fermi level in the static crystal's bands, which is crude at 10²¹ per cm³. Phonon drag and polarons are left out, and whether the crystal can be so doped or so heated isn't calculated.", "The remaining notes are on the crystal's structure and ground state.", "The gap in r²SCAN is typically 20 to 30% too narrow, by our tests."], "caution": "Some of these results are doubtful; see the notes after them.", "structure": {"cell": {"a": 4.623}, "sites": [["In", "1a", 0, 0, 0], ["Ga", "3c", 0, 0.5, 0.5], ["N", "4e", 0.2645, 0.2645, 0.2645]], "relaxed_in": "r²SCAN", "starting_structure": "a calculated one from the Alexandria database"}, "values": {"net_doping_per_cm3": [1e+18, 1e+19, 1e+20, 1e+21], "seebeck_coefficient_microvolt_per_K": {"300 K": [-239, -86, -24, null], "600 K": [-330, -151, -47, null], "900 K": [-386, -200, -71, null]}, "seebeck_coefficient_with_scattering_by_density_of_states_microvolt_per_K": {"300 K": [-188, -51, -7, null], "600 K": [-273, -101, -15, null], "900 K": [-325, -142, -25, null]}, "conductivity_over_relaxation_time_1e18_per_ohm_m_s": {"300 K": [0.2, 1.8, 13, null], "600 K": [0.18, 1.7, 13, null], "900 K": [0.17, 1.6, 12, null]}, "undoped_seebeck_coefficient_microvolt_per_K": {"900 K": -525}, "undoped_seebeck_coefficient_with_scattering_by_density_of_states_microvolt_per_K": {"900 K": -701}, "undoped_conductivity_over_relaxation_time_1e18_per_ohm_m_s": {"900 K": 0.0024}, "undoped_carriers_of_each_sign_per_cm3": {"900 K": 1.2e+16}, "fermi_level_above_the_conduction_band_bottom_eV": {"300 K": [0.0, 0.11, 0.45, null], "600 K": [-0.06, 0.09, 0.44, null], "900 K": [-0.15, 0.05, 0.43, null]}, "conductivity_mass_in_electron_masses": {"300 K": [0.14, 0.16, 0.22, null], "600 K": [0.15, 0.16, 0.22, null], "900 K": [0.17, 0.17, 0.23, null]}, "seebeck_mass_in_electron_masses": {"300 K": [0.13, 0.14, 0.17, null], "600 K": [0.14, 0.14, 0.17, null], "900 K": [0.14, 0.15, 0.17, null]}, "highest_power_factor_over_relaxation_time_1e10_W_per_m_K2_s": {"300 K": 1.4, "600 K": 4.0, "900 K": 7.2}, "doping_at_that_power_factor_per_cm3": {"300 K": 4e+18, "600 K": 1e+19, "900 K": 3e+19}, "seebeck_coefficient_at_that_power_factor_microvolt_per_K": {"300 K": -130, "600 K": -134, "900 K": -135}, "gap_of_these_bands_eV": 1.36}, "ground_state": {"method": "r²SCAN", "program": "dft", "energy_above_hull_meV_per_atom": 55, "magnetic_order": "none"}, "notes_on_the_results": {"notes": ["The bands have a gap of 1.36 eV, against a gap of 1.37 eV without spin–orbit coupling.", "Within 0.3 eV of their bottom, the conduction bands have minima at Γ (one valley).", "The undoped values hang on the gap, and the coefficient above all on the assumption that electrons and holes have the same relaxation time. At 900 K they hold only for a perfect crystal, since a real one's defects can outnumber so few carriers. At 900 K the coefficient can be tens of μV/K off, since the sums count no state over 18 kT from the Fermi level. At 300 and 600 K the gap is too wide for the sums to give them.", "A null Seebeck coefficient at one doping is where the Fermi level would lie over 0.5 eV beyond the gap, which wasn't calculated."], "on_the_method": {"known_error": "In our only tests with gaps over 1 eV in r²SCAN, on three oxides and TiCoSb, whose gaps reach 2.2 eV, it fell short of all 14 measured coefficients, typically by a third."}}, "run_times": {"this_property": ["r²SCAN+SOC single point with band energies, 4 runs (8 atoms, 5×5×5 k-mesh): from 6 s (bands at 8 k-points) to 25 s (bands at 67 k-points) on 4 vCPUs, summing to 62 s.", "BoltzTraP2, band interpolation and Boltzmann transport (8 atoms, 10 bands, 166 irreducible k-points): 11 s on 4 vCPUs (AMD EPYC).", "BoltzTraP2, band interpolation and search for valleys (8 atoms, 10 bands, 166 irreducible k-points): 11 s on 4 vCPUs (AMD EPYC).", "Together these used 5.6 vCPU-minutes."]}}